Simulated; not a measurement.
{"formula": "Sc3Ni4Ge4", "space_group": "Immm", "property": "Bader charges", "method": {"name": "r²SCAN, with Bader's analysis of the density", "program": "our DFT code", "known_error": "In our tests on over 100 crystals, our DFT code's and VASP's mean charges of an element differed by 0.01 e in the median, and by about 0.3 e at most, in perchlorates, where our DFT code's match a calculation with all the electrons."}, "notes": ["Sites are numbered by element in the order of the structure's list, and are given only where an element's atoms differ by 0.05 e or more.", "A Bader charge is not an oxidation state: in a salt it's usually smaller, and in an alloy it also counts how the atoms share the space.", "Our own script averages the atoms' charges, and gives any maximum of the density on a bond between two like atoms of a non-metal or metalloid to those atoms.", "Electrons between the atoms, as in an electride, count as an atom's unless the density has a maximum there."], "structure": {"cell": {"a": 3.89, "b": 6.574, "c": 12.84}, "sites": [["Sc", "2a", 0, 0, 0], ["Sc", "4j", 0.5, 0, 0.373], ["Ni", "8l", 0, 0.3033, 0.3219], ["Ge", "4h", 0, 0.1954, 0.5], ["Ge", "4i", 0, 0, 0.2187]], "relaxed_in": "r²SCAN", "starting_structure": "a calculated one from the Materials Project"}, "values": {"mean_charges_e": {"Sc": 1.58, "Ni": -0.41, "Ge": -0.78}, "charges_of_unlike_sites_e": {"Ge1": -1.11, "Ge2": -0.44}, "mean_basin_volumes_Å3": {"Sc": 10.8, "Ni": 13.8, "Ge": 19.1}}, "ground_state": {"method": "r²SCAN", "program": "our DFT code", "energy_above_hull_meV_per_atom": 0, "magnetic_order": "none"}, "run_times": {"this_property": ["Our DFT code, r²SCAN single point with Bader charges (11 atoms, 540 k-points): 40 s on 4 vCPUs (AMD EPYC)."]}}